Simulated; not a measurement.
{"material": "amorphous Hf₄₄Al₂₉Si₁₇Zr₁₀ oxynitride with 19% N", "family": "amorphous high-κ oxides", "design": {"base": "Hf", "second": "Al", "second_percent": 29, "third": "Si", "third_percent": 17, "fourth": "Zr", "fourth_percent": 10, "nitrogen": 19}, "nominal_atomic_percent": {"Al": 10.76, "Hf": 16.33, "N": 11.95, "O": 50.93, "Si": 6.31, "Zr": 3.71}, "method": "The learned potential PET-MAD-S 1.6 cooled 6 melts of about 99 atoms (starting temperature 4000 to 4500 K) at 89 to 99 K/ps, with its pressure corrected to DFT's, to 45% of their starting temperature, and then to 300 K in a few ps. r²SCAN+rVV10 then relaxed each glass's atoms and volume at 0 K. Springs kept the hot anions from pairing. So fast a quench leaves more disorder than a real glass has, and the composition may really crystallise or unmix. VASP then calculated the cells in r²SCAN+rVV10 at one k-point, without spin. A cell counts as relaxed if no force is over 0.15 eV/Å. A learned potential proposes how the ions follow a strain or a field, and directions in which it slides are pinned. That can leave one cell's modulus a fifth too high. The moduli are Voigt's averages, an upper bound. Neighbours are counted within 1.32 times the cation's usual distance to its three nearest anions, and their means are over the cations. The mean bond length averages each kind of bond's median. The formation energy is from the elements' crystals and molecules, whose runs had their own cutoff and k-meshes, with no correction. The electrons' responses are plain r²SCAN's. The spectrum is of independent electrons on a finer mesh, with the empty bands raised by HSE06's shift. Tauc's line is fitted where α is 30,000 to 200,000 per cm, and no gap is given where it ends well below the cells' lowest transitions. The index is at 633 nm, from ε∞ in a finite field, with that spectrum's dispersion.", "check_against_measurements": {"summary": "Against measurements on dense films and bulk glasses of oxides and oxynitrides, this method's mean error, and its root-mean-square error in a change, were: density 1% low and 5% (45 cases); Young's modulus 18% low and 21% (29 cases); index 1% high and 3% (34 cases); dielectric constant κ 3% low and 37% (76 cases); Tauc gap 13% low and 23% (31 cases, and 1 with no value). Over amorphous materials of all sorts, they were 1% high and 2% for 50 bond lengths, and 1% high and 13% for 53 coordination numbers. No formation energy or thermal conductivity was compared.", "properties": {"density": {"bar": "met", "least_change_taken_as_resolved": "12%"}, "Young's modulus": {"bar": "missed, with an error in a change of 21% (23% among films), against a bar of 11% and 64% for predicting no change", "least_change_taken_as_resolved": "26%"}, "refractive index": {"bar": "missed, with an error in a change of 4.1% among films, against a bar of 3.5% and 19% for predicting no change", "least_change_taken_as_resolved": "7%"}, "dielectric constant κ": {"bar": "missed, with an error in a change of 37% (45% among films), against a bar of 15% and 90% for predicting no change", "least_change_taken_as_resolved": "57%"}, "Tauc gap": {"bar": "missed, with an error in a change of 23%, against a bar of 9% and 39% for predicting no change", "least_change_taken_as_resolved": "26%"}, "mean bond length": {"bar": "missed, with an error in a change of 2.7% among films, against a bar of 2% and 22% for predicting no change", "least_change_taken_as_resolved": "4%"}, "mean coordination number": {"bar": "missed, with an error in a change of 13% (15% among films), against a bar of 10% and 69% for predicting no change", "least_change_taken_as_resolved": "17%"}}}, "density_g_per_cm3": {"mean": 6.282, "standard_error": 0.107, "cells": 6}, "youngs_modulus_gpa": {"mean": 135.703, "standard_error": 5.074, "cells": 6}, "refractive_index": {"mean": 1.993, "standard_error": 0.018, "cells": 4}, "static_dielectric_constant": {"mean": 13.189, "standard_error": 0.869, "cells": 4}, "tauc_gap_ev": {"mean": 4.264, "standard_error": 0.014, "cells": 4}, "mean_coordination": {"mean": 5.218, "standard_error": 0.058, "cells": 6}, "mean_bond_length_angstrom": {"mean": 1.987, "standard_error": 0.007, "cells": 6}, "formation_energy_ev_per_atom": {"mean": -3.026, "standard_error": 0.008, "cells": 6}, "reuss_lower_bound_on_youngs_modulus_gpa": 112.868, "neighbours": {"Al": {"N": {"number": 0.921, "median_distance_angstrom": 1.884}, "O": {"number": 3.492, "median_distance_angstrom": 1.801}}, "Hf": {"N": {"number": 1.268, "median_distance_angstrom": 2.158}, "O": {"number": 4.763, "median_distance_angstrom": 2.105}}, "N": {"Al": {"number": 0.817, "median_distance_angstrom": 1.884}, "Hf": {"number": 1.732, "median_distance_angstrom": 2.158}, "Si": {"number": 0.704, "median_distance_angstrom": 1.704}, "Zr": {"number": 0.408, "median_distance_angstrom": 2.171}}, "O": {"Al": {"number": 0.728, "median_distance_angstrom": 1.801}, "Hf": {"number": 1.53, "median_distance_angstrom": 2.105}, "Si": {"number": 0.338, "median_distance_angstrom": 1.645}, "Zr": {"number": 0.344, "median_distance_angstrom": 2.132}}, "Si": {"N": {"number": 1.316, "median_distance_angstrom": 1.704}, "O": {"number": 2.684, "median_distance_angstrom": 1.645}}, "Zr": {"N": {"number": 1.318, "median_distance_angstrom": 2.171}, "O": {"number": 4.727, "median_distance_angstrom": 2.132}}}, "spectrum": {"note": "Near and below the gap it includes the defect states that so fast a quench leaves.", "photon_energy_ev": [3.3, 3.8, 4.3, 4.8, 5.3, 5.8, 6.3, 6.8, 7.3], "epsilon_2": [0.0, 0.005, 0.045, 0.218, 0.773, 1.433, 2.075, 2.702, 3.268]}, "notes_on_the_results": {"remarks": ["HSE06's highest filled and lowest empty levels at Γ, which may be a defect's, lie 3.85, 4.32, 3.72, 4.44 eV apart in the cells. It puts the six levels on each side of the gap 0.95 eV further apart, on average, than r²SCAN does.", "Tauc's line is fitted to the cells' mean r²SCAN spectrum of independent electrons, raised by that much, where α is 30,000 to 200,000 cm⁻¹. α first reaches 10,000 cm⁻¹ at 4.55 eV and 100,000 cm⁻¹ at 5.40 eV.", "The cells' own indices are 2.040, 1.987, 1.951, 1.994, and those cells' mean density is 6.215 g/cm³."]}, "run_times": ["melt and quench on the learned potential PET-MAD-S 1.6 (with VASP's single points, to correct its pressure), 6 runs (97 to 102 atoms): 3,400 to 7,755 s each on 4 vCPUs (AMD EPYC, Intel Xeon).", "r²SCAN+rVV10 relaxation in VASP, 6 runs (97 to 102 atoms): 273 to 464 s each on 16 vCPUs (AMD EPYC, Intel Xeon).", "r²SCAN response to a field in VASP, 4 runs (97 to 102 atoms): 967 to 1,720 s each on 16 vCPUs (AMD EPYC, Intel Xeon).", "r²SCAN+rVV10 force constants in VASP, 4 runs (97 to 102 atoms): 440 to 806 s each on 16 vCPUs (AMD EPYC, Intel Xeon).", "r²SCAN+rVV10 elastic constants in VASP, 6 runs (97 to 102 atoms): 675 to 4,859 s each on 16 vCPUs (AMD EPYC, Intel Xeon).", "HSE06 levels in VASP, 4 runs (97 to 102 atoms): 112 to 152 s each on 16 vCPUs (Intel Xeon).", "r²SCAN optical spectrum in VASP, 4 runs (97 to 102 atoms): 450 to 1,408 s each on 16 vCPUs (AMD EPYC, Intel Xeon)."]}